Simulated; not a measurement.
{"material": "amorphous SiO₂/largely crystalline HfO₂ with an oxide layer of 75% Lu and 25% Sc", "family": "dipole layers between amorphous silica and largely crystalline hafnia", "design": {"dopant": "Sc", "codopant": "Lu", "share": 75}, "added_cations_1e14_per_cm2": {"Lu": 5.44, "Sc": 1.81}, "method": "Learned potentials made this structure. NEP89 quenched the two films, and PET-MAD relaxed them, and then, with every mass set to 25 u, melted the middle of the stack at 5000 K, held it at 3200 K for 4.5 ps, cooled it to 1400 K in 9 ps and then to 100 K, and relaxed it. r²SCAN at 500 eV (PAW, Γ point, dipole correction) then relaxed it for up to 12 steps, towards 0.12 eV/Å. Atoms tagged 0 stayed where the potentials put them, and those tagged 2 moved as one body. The undoped stacks' and crystalline oxides' values were calculated beforehand in the DFT code, with the same PAW files. A threshold shift is the vacuum step of a blank, which is the same stack with a layer of HfO₂, less this stack's.", "check_against_measurements": "This method missed its check: for six elements, differences between mean shifts were 0.32 V off, where 0.25 was allowed and predicting no change gives 0.44. That supports a large change's direction, and not its size. The other quantities are unchecked. No measured shift was compared for Lu. Measured with Sc alone, in other stacks: −0.05 V for a whole film of its oxide, with fixed charge taken out (Adachi et al., ECS Transactions 11(4), 157, 2007).", "limits": "There is no silicon channel, gate metal or fixed charge, and the layer was put at the interface by hand. The potentials have no explicit long-range electrostatics. PET-MAD's energies favour large dipoles more than r²SCAN's do, so it probably exaggerates differences between layers. The slab's free faces can set its gap. The melt's height is fixed by an assumed volume for each oxide, which the added thickness mostly repeats.", "note": "This is one small glass. Its step scatters from glass to glass by 0.6 to 1.2 V, depending on the layer, so only the mean of many is a prediction. A state's shares are as the DFT code divides it among the atoms, and another division would give other shares.", "zero_of_the_shifts": "The blank only adds HfO₂ to HfO₂, which should shift nothing, yet its vacuum step lies 0.26 ± 0.05 V from that of the stack with no layer, for an unknown cause. So the zero of these shifts is unsure by about that much, and those from the blank were mostly more negative than the measured ones. This layer's mean shift is negative from the blank and positive from the stack with no layer, so the calculation doesn't show which way it moves a threshold.", "threshold_shift_of_all_cells_V": {"mean": -0.256, "standard_error": 0.078, "cells": 124, "mean_from_the_stack_with_no_layer": 0.012}, "r2SCAN": {"vacuum_step_hafnia_less_silica_eV": -1.154, "slab_gap_eV": 4.13, "highest_filled_state_shares": {"O": 0.9, "Si": 0.02, "Hf": 0.02, "Lu": 0.05, "Sc": 0.0}, "lowest_empty_state_shares": {"O": 0.43, "Si": 0.0, "Hf": 0.5, "Lu": 0.04, "Sc": 0.04}, "threshold_shift_V": -0.506, "largest_force_left_eV_per_angstrom": 0.108, "dopants": {"Lu": {"effective_coordination_number": 4.67, "oxygen_bond_angstrom": 2.169, "share_of_its_oxygens_on_Si": 0.48, "share_of_its_oxygens_on_Hf": 0.56}, "Sc": {"effective_coordination_number": 4.47, "oxygen_bond_angstrom": 2.067, "share_of_its_oxygens_on_Si": 0.1, "share_of_its_oxygens_on_Hf": 0.9}}, "Si_O_Si_bridges": 42, "oxygens_on_one_Si": 12, "O_O_bonds": 0}, "structure_from_the_learned_potentials": {"cell_angstrom": [10.5, 10.5, 29.0], "elements": "O O O O O O Si O O O O Si O Si O O O O O O Si Si O O O Si O O Si Si O O Si O O O Si Si O O O Si O Si O Si O O O O O Si Si Si O O Si Si O Si O Si O Si O O O Si O O O Si O Hf Hf O O Hf O Hf Hf O O Hf O O Hf O O O O O Hf Hf Hf O O O O O O Hf O Hf O O O Hf O Hf O Hf Hf Hf O O Hf O O O O O O Hf O O O O O O O O Hf O O O Hf Hf O O Hf Hf O O O O Lu O Lu O O O O O Sc Lu Lu Sc O O O Lu Lu O", "tags": "01110010100100101010101110010100001011001011010001100111001001001101110112221122112222222111111122212222122211122111112121111222112112212122211111111111111111111111", "positions_angstrom": [[5.513, 0.102, 5.497], [9.528, 0.665, 9.696], [8.189, 5.96, 13.862], [7.058, 8.886, 12.927], [1.048, 9.253, 6.26], [4.401, 6.578, 8.385], [4.34, 3.508, 9.628], [0.268, 1.223, 5.456], [3.165, 5.264, 15.07], [9.171, 1.807, 7.442], [7.974, 6.078, 5.327], [4.767, 1.848, 12.212], [6.774, 4.021, 6.306], [9.333, 6.546, 8.069], [8.568, 8.812, 10.48], [2.059, 8.61, 8.574], [8.328, 0.535, 11.936], [5.366, 3.629, 8.387], [9.576, 6.446, 9.675], [2.837, 3.448, 8.947], [4.949, 7.776, 9.322], [8.251, 4.642, 6.106], [4.379, 4.861, 10.553], [9.976, 6.301, 12.132], [4.946, 3.237, 13.081], [6.03, 10.327, 8.511], [4.247, 4.987, 6.343], [5.868, 0.789, 12.694], [10.263, 1.562, 8.594], [2.244, 8.796, 10.169], [8.074, 7.434, 7.514], [4.642, 2.486, 6.088], [9.298, 1.867, 5.822], [9.106, 3.44, 5.384], [6.753, 0.165, 9.91], [2.879, 0.58, 5.996], [7.238, 10.479, 13.046], [1.116, 8.164, 14.889], [4.71, 0.629, 7.97], [7.489, 8.835, 5.401], [1.785, 7.746, 16.349], [4.408, 0.924, 6.38], [1.309, 7.614, 10.799], [1.878, 1.022, 11.884], [7.22, 0.104, 7.457], [5.43, 5.746, 11.376], [5.75, 8.758, 8.274], [9.016, 5.047, 7.495], [2.831, 7.26, 6.44], [1.783, 2.448, 11.075], [1.933, 10.23, 10.836], [1.318, 0.357, 6.376], [1.547, 7.996, 7.166], [1.507, 3.496, 9.908], [5.914, 7.078, 10.462], [1.197, 4.995, 10.476], [7.268, 7.373, 6.081], [4.265, 6.544, 6.763], [5.757, 6.393, 18.482], [5.257, 3.793, 6.775], [1.049, 0.831, 7.913], [9.789, 5.763, 13.701], [5.643, 7.14, 6.121], [7.098, 10.354, 5.845], [4.743, 2.28, 10.623], [3.851, 8.49, 10.285], [0.276, 7.023, 7.449], [8.32, 10.386, 10.447], [10.394, 4.311, 14.08], [0.198, 3.023, 9.115], [8.124, 0.929, 5.184], [0.341, 6.335, 10.724], [2.594, 1.579, 19.487], [0.402, 1.878, 23.386], [0.402, 7.132, 23.384], [5.655, 3.031, 23.807], [1.988, 9.702, 20.119], [5.886, 2.709, 17.131], [9.156, 8.282, 23.809], [9.153, 9.718, 22.28], [0.487, 0.724, 19.555], [2.997, 10.339, 17.641], [2.147, 8.28, 23.81], [7.402, 7.134, 23.389], [7.402, 0.628, 21.799], [3.901, 0.628, 21.797], [2.152, 4.467, 22.287], [5.653, 8.282, 23.816], [9.153, 5.84, 23.757], [5.395, 1.635, 19.069], [9.592, 2.025, 15.951], [0.323, 7.456, 19.132], [6.605, 7.847, 17.348], [2.015, 8.402, 18.213], [7.263, 0.633, 19.489], [8.111, 6.927, 18.85], [7.406, 3.354, 21.992], [3.902, 5.88, 21.802], [0.405, 5.871, 21.804], [8.533, 8.293, 16.687], [0.404, 3.345, 21.995], [3.902, 7.13, 23.388], [5.649, 0.59, 23.754], [2.151, 9.715, 22.279], [3.919, 3.433, 17.732], [0.402, 8.595, 21.986], [2.155, 5.838, 23.759], [5.654, 4.471, 22.283], [3.953, 8.419, 18.982], [3.908, 10.424, 19.549], [4.499, 1.73, 16.032], [5.652, 9.719, 22.285], [9.156, 4.469, 22.286], [7.332, 5.275, 19.523], [7.477, 3.997, 17.996], [9.245, 4.69, 20.112], [2.68, 1.816, 17.21], [0.075, 4.629, 17.672], [2.15, 3.027, 23.815], [9.142, 1.755, 19.451], [3.903, 3.353, 21.998], [2.455, 6.393, 18.681], [2.132, 4.388, 20.213], [6.745, 4.426, 13.62], [7.498, 1.494, 17.49], [9.151, 0.588, 23.753], [3.903, 8.602, 22.0], [0.402, 0.621, 21.801], [5.513, 4.582, 20.214], [9.14, 9.873, 20.159], [7.401, 5.881, 21.805], [7.949, 3.096, 13.252], [9.215, 8.537, 18.657], [9.153, 3.03, 23.812], [5.65, 5.84, 23.757], [5.72, 9.935, 20.276], [7.403, 1.884, 23.382], [0.603, 5.471, 19.465], [7.401, 8.602, 21.998], [2.151, 0.585, 23.751], [3.901, 1.88, 23.383], [9.294, 2.847, 17.722], [2.34, 8.158, 13.863], [0.168, 9.428, 14.963], [6.902, 5.138, 11.622], [0.675, 1.022, 12.894], [9.131, 10.282, 16.004], [5.913, 3.976, 15.488], [9.636, 2.074, 13.818], [5.449, 7.841, 15.844], [0.187, 9.851, 17.992], [2.058, 2.882, 15.623], [7.972, 0.439, 14.413], [0.725, 2.019, 18.004], [3.942, 3.405, 14.887], [4.016, 7.107, 14.512], [7.84, 7.373, 11.772], [4.152, 6.532, 19.647], [3.343, 1.169, 12.603], [5.014, 6.174, 12.874], [7.215, 9.526, 18.334], [3.885, 3.201, 19.795], [1.222, 4.86, 15.785], [0.215, 6.718, 14.66]]}, "structure_after_r2SCAN": {"cell_angstrom": [10.5, 10.5, 29.0], "elements": "O O O O O O Si O O O O Si O Si O O O O O O Si Si O O O Si O O Si Si O O Si O O O Si Si O O O Si O Si O Si O O O O O Si Si Si O O Si Si O Si O Si O Si O O O Si O O O Si O Hf Hf O O Hf O Hf Hf O O Hf O O Hf O O O O O Hf Hf Hf O O O O O O Hf O Hf O O O Hf O Hf O Hf Hf Hf O O Hf O O O O O O Hf O O O O O O O O Hf O O O Hf Hf O O Hf Hf O O O O Lu O Lu O O O O O Sc Lu Lu Sc O O O Lu Lu O", "tags": "01110010100100101010101110010100001011001011010001100111001001001101110112221122112222222111111122212222122211122111112121111222112112212122211111111111111111111111", "positions_angstrom": [[5.513, 0.102, 5.497], [9.537, 0.639, 9.685], [8.199, 5.811, 13.87], [7.062, 8.786, 12.879], [1.048, 9.253, 6.26], [4.401, 6.578, 8.385], [4.341, 3.484, 9.622], [0.268, 1.223, 5.456], [3.213, 5.075, 15.029], [9.171, 1.807, 7.442], [7.974, 6.078, 5.327], [4.782, 1.771, 12.161], [6.774, 4.021, 6.306], [9.333, 6.546, 8.069], [8.552, 8.763, 10.418], [2.059, 8.61, 8.574], [8.358, 0.439, 11.935], [5.366, 3.629, 8.387], [9.589, 6.413, 9.675], [2.837, 3.448, 8.947], [4.966, 7.761, 9.325], [8.251, 4.642, 6.106], [4.381, 4.819, 10.562], [9.987, 6.193, 12.127], [4.971, 3.142, 13.046], [6.03, 10.327, 8.511], [4.247, 4.987, 6.343], [5.87, 0.687, 12.617], [10.263, 1.562, 8.594], [2.251, 8.752, 10.17], [8.074, 7.434, 7.514], [4.642, 2.486, 6.088], [9.298, 1.867, 5.822], [9.106, 3.44, 5.384], [6.768, 0.163, 9.903], [2.879, 0.58, 5.996], [7.224, 10.377, 13.002], [1.077, 8.003, 14.802], [4.71, 0.629, 7.97], [7.489, 8.835, 5.401], [1.845, 7.584, 16.214], [4.408, 0.924, 6.38], [1.308, 7.572, 10.79], [1.894, 0.965, 11.863], [7.22, 0.104, 7.457], [5.442, 5.7, 11.374], [5.75, 8.758, 8.274], [9.016, 5.047, 7.495], [2.831, 7.26, 6.44], [1.786, 2.4, 11.071], [1.939, 10.195, 10.801], [1.318, 0.357, 6.376], [1.547, 7.996, 7.166], [1.516, 3.461, 9.914], [5.926, 7.031, 10.449], [1.22, 4.955, 10.49], [7.268, 7.373, 6.081], [4.265, 6.544, 6.763], [5.81, 6.056, 18.396], [5.257, 3.793, 6.775], [1.049, 0.831, 7.913], [9.789, 5.599, 13.682], [5.643, 7.14, 6.121], [7.098, 10.354, 5.845], [4.741, 2.227, 10.582], [3.857, 8.451, 10.289], [0.276, 7.023, 7.449], [8.33, 10.34, 10.419], [10.397, 4.143, 14.048], [0.193, 3.014, 9.13], [8.124, 0.929, 5.184], [0.353, 6.284, 10.725], [2.664, 1.224, 19.374], [0.465, 1.559, 23.289], [0.466, 6.814, 23.287], [5.718, 2.712, 23.711], [2.042, 9.375, 20.021], [5.966, 2.36, 17.044], [9.219, 7.964, 23.712], [9.216, 9.399, 22.183], [0.539, 0.389, 19.463], [3.095, 10.006, 17.544], [2.21, 7.961, 23.713], [7.465, 6.815, 23.292], [7.465, 0.31, 21.703], [3.965, 0.31, 21.7], [2.216, 4.148, 22.19], [5.716, 7.963, 23.72], [9.216, 5.521, 23.661], [5.486, 1.292, 18.976], [9.636, 1.786, 15.895], [0.381, 7.138, 19.08], [6.663, 7.519, 17.266], [2.053, 8.09, 18.128], [7.34, 0.289, 19.412], [8.17, 6.596, 18.757], [7.469, 3.036, 21.896], [3.965, 5.561, 21.705], [0.468, 5.552, 21.708], [8.577, 7.961, 16.584], [0.467, 3.027, 21.898], [3.965, 6.812, 23.292], [5.712, 0.272, 23.657], [2.214, 9.397, 22.182], [4.006, 3.118, 17.667], [0.465, 8.276, 21.889], [2.218, 5.519, 23.662], [5.717, 4.152, 22.186], [3.962, 8.025, 18.943], [3.976, 10.046, 19.443], [4.551, 1.446, 15.941], [5.715, 9.4, 22.188], [9.219, 4.15, 22.189], [7.383, 4.952, 19.435], [7.53, 3.655, 17.933], [9.309, 4.361, 20.017], [2.745, 1.514, 17.121], [0.11, 4.332, 17.602], [2.213, 2.709, 23.718], [9.199, 1.43, 19.384], [3.966, 3.035, 21.901], [2.451, 6.038, 18.417], [2.268, 4.135, 20.098], [6.751, 4.303, 13.606], [7.588, 1.139, 17.397], [9.214, 0.269, 23.656], [3.966, 8.283, 21.903], [0.465, 0.302, 21.704], [5.568, 4.238, 20.116], [9.186, 9.531, 20.062], [7.464, 5.562, 21.708], [7.949, 2.991, 13.197], [9.274, 8.2, 18.545], [9.216, 2.711, 23.716], [5.714, 5.521, 23.66], [5.791, 9.58, 20.17], [7.466, 1.566, 23.285], [0.664, 5.166, 19.381], [7.465, 8.283, 21.901], [2.214, 0.267, 23.654], [3.964, 1.562, 23.286], [9.375, 2.565, 17.679], [2.267, 8.005, 13.735], [0.077, 9.23, 14.9], [6.907, 5.077, 11.608], [0.704, 0.92, 12.882], [9.018, 10.061, 15.992], [5.976, 3.718, 15.466], [9.615, 1.915, 13.776], [5.45, 7.62, 15.815], [0.249, 9.527, 17.911], [2.122, 2.687, 15.615], [7.918, 0.325, 14.391], [0.782, 1.704, 17.944], [3.996, 3.219, 14.887], [3.943, 6.98, 14.492], [7.866, 7.291, 11.719], [4.133, 6.075, 19.47], [3.361, 1.105, 12.573], [5.017, 6.109, 12.868], [7.303, 9.208, 18.22], [3.978, 2.804, 19.727], [1.268, 4.664, 15.747], [0.219, 6.532, 14.648]]}, "run_times": ["melt and quench of 2 cells with the learned potential PET-MAD, 64 runs (164 atoms): 2,024 to 5,140 s each on 4 vCPUs (AMD EPYC, Intel Xeon).", "r²SCAN relaxation, 128 runs (164 atoms): 130 to 1,020 s each on 16 vCPUs (AMD EPYC, Intel Xeon).", "HSE06 single point, 4 runs (164 atoms): 425 to 596 s each on 16 vCPUs (AMD EPYC)."]}